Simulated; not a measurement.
{"formula": "Pd6SnTe", "space_group": "P4/mmm", "property": "plasma frequency and Fermi velocity", "method": {"name": "r²SCAN", "program": "The DFT code and BoltzTraP2 26.3.1", "known_error": "In our tests on 28 metals, its plasma frequencies missed the measured ones by 13% in the median and were mostly too high, most of all in the magnets Fe and FeSn, at 1.7 and 2.6 times the measured."}, "notes": ["BoltzTraP2 interpolated the bands from 369 irreducible k-points. The sums over the Fermi surface are at 300 K, without spin–orbit coupling. The plasma frequency is Drude's, unscreened. All electrons are taken to have one mean free path λ, which isn't calculated. Correlations that make electrons heavier are left out."], "values": {"plasma_frequency_eV": 3.75, "rms_fermi_velocity_1e5_m_per_s": 3.76, "resistivity_times_mean_free_path_1e-16_ohm_m2": 14.4, "lowest_plasma_frequency_eV": 3.25, "highest_plasma_frequency_eV": 3.98, "resistivity_times_mean_free_path_along_best_axis_1e-16_ohm_m2": 12.6, "resistivity_times_mean_free_path_along_worst_axis_1e-16_ohm_m2": 20.5}, "structure": {"cell": {"a": 4.027, "c": 8.102}, "sites": [["Pd", "1a", 0, 0, 0], ["Pd", "1b", 0, 0, 0.5], ["Pd", "4i", 0, 0.5, 0.2428], ["Sn", "1c", 0.5, 0.5, 0], ["Te", "1d", 0.5, 0.5, 0.5]], "relaxed_in": "r²SCAN", "starting_structure": "a calculated one from the Alexandria database"}, "ground_state": {"method": "r²SCAN", "program": "dft", "energy_above_hull_meV_per_atom": 65, "magnetic_order": "none"}, "notes_on_the_results": {"notes": ["The plasma frequency is 3.98 eV in the ab plane and 3.25 along c, with a root mean square of 3.75. On their own k-mesh, these sums have 0.63 states per eV and atom at the Fermi level.", "The resistivity times λ is 12.6 × 10⁻¹⁶ Ω m² in the ab plane and 20.5 along c, with a harmonic mean of 14.4."]}, "run_times": {"this_property": ["r²SCAN single point with band energies, 2 runs (8 atoms, 384 k-points): 22 s (bands at 65 k-points) and 32 s (bands at 160 k-points) on 4 vCPUs (AMD EPYC).", "r²SCAN single point with band energies, 3 runs (8 atoms, 384 k-points): from 9 s (bands at 369 k-points) to 15 s (bands at 320 k-points) on 16 vCPUs (AMD EPYC), summing to 39 s.", "BoltzTraP2, band interpolation and Boltzmann transport, 3 runs (8 atoms, 7 bands): from 4 s (65 irreducible k-points) to 5 s (369 irreducible k-points) on 4 vCPUs (Intel Xeon), summing to 14 s.", "Together these used 15 vCPU-minutes."]}}